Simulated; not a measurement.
{"formula": "Y5Sb4P", "space_group": "I4/mmm", "property": "Bader charges", "method": {"name": "r²SCAN+rVV10, with Bader's analysis of the density", "program": "our DFT code", "known_error": "In our tests on over 100 crystals, our DFT code's and VASP's mean charges of an element differed by 0.01 e in the median, and by about 0.3 e at most, in perchlorates, where our DFT code's match a calculation with all the electrons."}, "notes": ["Sites are numbered by element in the order of the structure's list, and are given only where an element's atoms differ by 0.05 e or more.", "A Bader charge is not an oxidation state: in a salt it's usually smaller, and in an alloy it also counts how the atoms share the space.", "Our own script averages the atoms' charges, and gives any maximum of the density on a bond between two like atoms of a non-metal or metalloid to those atoms.", "Electrons between the atoms, as in an electride, count as an atom's unless the density has a maximum there.", "The values leave out spin–orbit coupling."], "structure": {"cell": {"a": 4.31, "c": 30.385}, "sites": [["Y", "2a", 0, 0, 0], ["Y", "4e", 0, 0, 0.2004], ["Y", "4e", 0, 0, 0.407], ["Sb", "4e", 0, 0, 0.0991], ["Sb", "4e", 0, 0, 0.3025], ["P", "2b", 0, 0, 0.5]], "relaxed_in": "r²SCAN+rVV10", "starting_structure": "a calculated one from the Alexandria database"}, "values": {"mean_charges_e": {"Y": 1.76, "Sb": -1.72, "P": -1.92}, "charges_of_unlike_sites_e": {"Y1": 1.84, "Y2": 1.73, "Y3": 1.75}, "mean_basin_volumes_Å3": {"Y": 16.5, "Sb": 41.1, "P": 35.5}}, "ground_state": {"method": "r²SCAN+rVV10", "program": "our DFT code", "energy_above_hull_meV_per_atom": 45, "magnetic_order": "none"}, "run_times": {"this_property": ["Our DFT code, r²SCAN+rVV10 single point with Bader charges (10 atoms, 324 k-points): 29 s on 4 vCPUs (AMD EPYC)."]}}